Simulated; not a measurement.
{"series": "Ions by the loss of OEt from B(OEt)ₙ, in the gas", "what_changes": "the number of OEt ligands, n", "about": "These values are gathered from the members' own records, and the series may have further members that aren't given here. A pair of members is compared in the methods that have both. The methods disagree on it if two put it in opposite orders, each by more than any stated margin, and it's otherwise too close to tell if one is within that margin. Signs are counted likewise. A percentage is null where the mean size is within the margin. Agreement between methods doesn't show that they're right.", "quantities": [{"quantity": "the threshold at 0 K of dissociative attachment, with the electron on what is lost, in eV", "methods_and_checks": ["A threshold is the least energy that an electron has to bring for the parts at rest, with no barrier or resonance calculated, and a negative one means that the step gives out energy. Single points in PySCF, in a triple-zeta basis with diffuse functions (quadruple zeta for CCSD(T)), on ωB97X-D3(BJ) structures, with a shared spin–orbit shift and, unless the value is vertical, zero-point energy. A member may never have been made. Each ion has the lowest form that any start reached. Other isomers weren't searched for, and may lie lower. Thresholds of attachment aren't checked against measurements."], "members": [{"member": "e⁻ + B(OEt) → B + OEt⁻", "ωB97M-V": 4.74, "PBE0-D3(BJ)": 4.63, "r²SCAN-D4": 4.53, "B2GP-PLYP-D3(BJ)": 4.6, "CCSD(T)": 4.54}, {"member": "e⁻ + B(OEt)2 → B(OEt) + OEt⁻", "ωB97M-V": 1.85, "PBE0-D3(BJ)": 2.21, "r²SCAN-D4": 2.23, "B2GP-PLYP-D3(BJ)": 2.04, "CCSD(T)": 1.89}, {"member": "e⁻ + B(OEt)3 → B(OEt)2 + OEt⁻", "ωB97M-V": 4.26, "PBE0-D3(BJ)": 4.03, "r²SCAN-D4": 3.89, "B2GP-PLYP-D3(BJ)": 4.14, "CCSD(T)": 4.19}], "agreement": {"margin": 0.05, "all methods": {"on_each_member's_sign": {"agree": 3, "disagree": 0}, "on_each_pair's_order": {"agree": 3, "disagree": 0}}, "PBE0-D3(BJ) against ωB97M-V": {"on_each_member's_sign": {"agree": 3, "disagree": 0}, "on_each_pair's_order": {"agree": 3, "disagree": 0}, "mean_difference": 0.00667, "mean_absolute_difference_as_percent_of_the_mean_size": 6.5, "mean_absolute_difference_in_changes_between_members_as_percent_of_their_mean_size": 20.4}, "r²SCAN-D4 against ωB97M-V": {"on_each_member's_sign": {"agree": 3, "disagree": 0}, "on_each_pair's_order": {"agree": 3, "disagree": 0}, "mean_difference": -0.0667, "mean_absolute_difference_as_percent_of_the_mean_size": 8.8, "mean_absolute_difference_in_changes_between_members_as_percent_of_their_mean_size": 26.0}, "B2GP-PLYP-D3(BJ) against ωB97M-V": {"on_each_member's_sign": {"agree": 3, "disagree": 0}, "on_each_pair's_order": {"agree": 3, "disagree": 0}, "mean_difference": -0.0233, "mean_absolute_difference_as_percent_of_the_mean_size": 4.1, "mean_absolute_difference_in_changes_between_members_as_percent_of_their_mean_size": 11.4}, "CCSD(T) against ωB97M-V": {"on_each_member's_sign": {"agree": 3, "disagree": 0}, "on_each_pair's_order": {"agree": 3, "disagree": 0}, "mean_difference": -0.0767, "mean_absolute_difference_as_percent_of_the_mean_size": 2.9, "mean_absolute_difference_in_changes_between_members_as_percent_of_their_mean_size": 8.3}}}, {"quantity": "the threshold at 0 K of dissociative ionisation, in eV", "methods_and_checks": ["A threshold is the least energy that an electron has to bring for the parts at rest, with no barrier or resonance calculated, and a negative one means that the step gives out energy. Single points in PySCF, in a triple-zeta basis with diffuse functions (quadruple zeta for CCSD(T)), on ωB97X-D3(BJ) structures, with a shared spin–orbit shift and, unless the value is vertical, zero-point energy. A member may never have been made. Each ion has the lowest form that any start reached. Other isomers weren't searched for, and may lie lower. The check that follows covers only the members that are marked as within it. On 16 measured thresholds of dissociative ionisation (of halomethanes, three hydrides and three carbonyls), ωB97M-V is off by a mean of 0.25 eV (2.1%), which passes the limit of 3% that was set beforehand, as do its trends."], "members": [{"member": "e⁻ + B(OEt) → B⁺ + OEt + 2 e⁻", "note": "OEt keeps 1 imaginary mode, of up to 64i cm⁻¹, which pushing the atoms that way didn't remove.", "ωB97M-V": 14.53, "PBE0-D3(BJ)": 14.73, "r²SCAN-D4": 14.79, "B2GP-PLYP-D3(BJ)": 14.67, "CCSD(T)": 14.43}, {"member": "e⁻ + B(OEt)2 → B(OEt)⁺ + OEt + 2 e⁻", "note": "OEt keeps 1 imaginary mode, of up to 64i cm⁻¹, which pushing the atoms that way didn't remove.", "ωB97M-V": 12.23, "PBE0-D3(BJ)": 12.26, "r²SCAN-D4": 12.18, "B2GP-PLYP-D3(BJ)": 12.25, "CCSD(T)": 12.38}, {"member": "e⁻ + B(OEt)3 → B(OEt)2⁺ + OEt + 2 e⁻", "note": "OEt keeps 1 imaginary mode, of up to 64i cm⁻¹, which pushing the atoms that way didn't remove.", "ωB97M-V": 11.36, "PBE0-D3(BJ)": 11.26, "r²SCAN-D4": 11.22, "B2GP-PLYP-D3(BJ)": 11.37, "CCSD(T)": 11.58}], "agreement": {"margin": 0.05, "all methods": {"on_each_member's_sign": {"agree": 3, "disagree": 0}, "on_each_pair's_order": {"agree": 3, "disagree": 0}}, "PBE0-D3(BJ) against ωB97M-V": {"on_each_member's_sign": {"agree": 3, "disagree": 0}, "on_each_pair's_order": {"agree": 3, "disagree": 0}, "mean_difference": 0.0433, "mean_absolute_difference_as_percent_of_the_mean_size": 0.9, "mean_absolute_difference_in_changes_between_members_as_percent_of_their_mean_size": 9.5}, "r²SCAN-D4 against ωB97M-V": {"on_each_member's_sign": {"agree": 3, "disagree": 0}, "on_each_pair's_order": {"agree": 3, "disagree": 0}, "mean_difference": 0.0233, "mean_absolute_difference_as_percent_of_the_mean_size": 1.2, "mean_absolute_difference_in_changes_between_members_as_percent_of_their_mean_size": 12.6}, "B2GP-PLYP-D3(BJ) against ωB97M-V": {"on_each_member's_sign": {"agree": 3, "disagree": 0}, "on_each_pair's_order": {"agree": 3, "disagree": 0}, "mean_difference": 0.0567, "mean_absolute_difference_as_percent_of_the_mean_size": 0.4, "mean_absolute_difference_in_changes_between_members_as_percent_of_their_mean_size": 4.1}, "CCSD(T) against ωB97M-V": {"on_each_member's_sign": {"agree": 3, "disagree": 0}, "on_each_pair's_order": {"agree": 3, "disagree": 0}, "mean_difference": 0.09, "mean_absolute_difference_as_percent_of_the_mean_size": 1.2, "mean_absolute_difference_in_changes_between_members_as_percent_of_their_mean_size": 10.1}}}, {"quantity": "the threshold at 0 K of dissociative attachment, with the electron on what remains, in eV", "methods_and_checks": ["A threshold is the least energy that an electron has to bring for the parts at rest, with no barrier or resonance calculated, and a negative one means that the step gives out energy. Single points in PySCF, in a triple-zeta basis with diffuse functions (quadruple zeta for CCSD(T)), on ωB97X-D3(BJ) structures, with a shared spin–orbit shift and, unless the value is vertical, zero-point energy. A member may never have been made. Each ion has the lowest form that any start reached. Other isomers weren't searched for, and may lie lower. Thresholds of attachment aren't checked against measurements."], "members": [{"member": "e⁻ + B(OEt) → B⁻ + OEt", "note": "OEt keeps 1 imaginary mode, of up to 64i cm⁻¹, which pushing the atoms that way didn't remove.", "ωB97M-V": 5.96, "PBE0-D3(BJ)": 5.62, "r²SCAN-D4": 5.45, "B2GP-PLYP-D3(BJ)": 5.99, "CCSD(T)": 5.94}, {"member": "e⁻ + B(OEt)2 → B(OEt)⁻ (as loosely held pieces) + OEt", "note": "B(OEt)⁻ has 1 stretched or broken C–O bond (3.29 Å). Without the long bond, its pieces are BO (Hirshfeld charge -0.92) and C2H5 (Hirshfeld charge -0.08). So this value isn't comparable with an intact ion's. OEt keeps 1 imaginary mode, of up to 64i cm⁻¹, which pushing the atoms that way didn't remove.", "ωB97M-V": 2.61, "PBE0-D3(BJ)": 2.83, "r²SCAN-D4": 2.68, "B2GP-PLYP-D3(BJ)": 2.76, "CCSD(T)": 2.71}, {"member": "e⁻ + B(OEt)3 → B(OEt)2⁻ + OEt", "note": "OEt keeps 1 imaginary mode, of up to 64i cm⁻¹, which pushing the atoms that way didn't remove.", "ωB97M-V": 5.23, "PBE0-D3(BJ)": 5.15, "r²SCAN-D4": 5.09, "B2GP-PLYP-D3(BJ)": 5.37, "CCSD(T)": 5.3}], "agreement": {"margin": 0.05, "all methods": {"on_each_member's_sign": {"agree": 3, "disagree": 0}, "on_each_pair's_order": {"agree": 3, "disagree": 0}}, "PBE0-D3(BJ) against ωB97M-V": {"on_each_member's_sign": {"agree": 3, "disagree": 0}, "on_each_pair's_order": {"agree": 3, "disagree": 0}, "mean_difference": -0.0667, "mean_absolute_difference_as_percent_of_the_mean_size": 4.6, "mean_absolute_difference_in_changes_between_members_as_percent_of_their_mean_size": 16.7}, "r²SCAN-D4 against ωB97M-V": {"on_each_member's_sign": {"agree": 3, "disagree": 0}, "on_each_pair's_order": {"agree": 3, "disagree": 0}, "mean_difference": -0.193, "mean_absolute_difference_as_percent_of_the_mean_size": 5.2, "mean_absolute_difference_in_changes_between_members_as_percent_of_their_mean_size": 17.3}, "B2GP-PLYP-D3(BJ) against ωB97M-V": {"on_each_member's_sign": {"agree": 3, "disagree": 0}, "on_each_pair's_order": {"agree": 3, "disagree": 0}, "mean_difference": 0.107, "mean_absolute_difference_as_percent_of_the_mean_size": 2.3, "mean_absolute_difference_in_changes_between_members_as_percent_of_their_mean_size": 3.6}, "CCSD(T) against ωB97M-V": {"on_each_member's_sign": {"agree": 3, "disagree": 0}, "on_each_pair's_order": {"agree": 3, "disagree": 0}, "mean_difference": 0.05, "mean_absolute_difference_as_percent_of_the_mean_size": 1.4, "mean_absolute_difference_in_changes_between_members_as_percent_of_their_mean_size": 3.6}}}]}